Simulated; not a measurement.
{"formula": "Mg2CdZnSe4", "space_group": "I-42m", "property": "point defect", "of": {"defect": "Mg on Zn's site"}, "method": {"name": "HSE06 supercell at one k-point, with the atoms held where r²SCAN+rVV10 left them after a search in PBEsol, and corrected for its size", "program": "VASP 6.6.1, with our DFT code for the band gap and the permittivities, and pydefect 0.10.1 for the correction", "known_error": "This sort of defect wasn't checked systematically, but donors' levels deeper than 0.1 eV were 0.3 eV from measured ones on average, and anion vacancies' 0.5 eV."}, "notes": ["Charges from +2 to −2 were calculated, in a supercell of 48 atoms whose images lie 11.0 Å apart. There, at one mean-value k-point, away from Γ, VASP relaxed 15 defect structures with PBEsol, and then, with r²SCAN+rVV10, the best at each charge that the defect held. A relaxation stops, often at its first step in the second functional, once it is predicted to gain under 4 meV more in the first or 8 meV in the second, and that gain is counted. One that runs out of steps may have up to 50 meV left. The size correction (after Kumagai and Oba) uses a static permittivity of 7.9 to 8.1 by axis.", "VASP then ran HSE06 on one of the defect's structures and on the perfect cell, with the atoms held. Those are the states that were stable in r²SCAN or might become so, and the hybrid hasn't tested any other charge. The valence-band top is the perfect cell's highest level, moved by r²SCAN's step from its k-point to the true top, and the gap of 2.7 eV is HSE06's by our DFT code.", "An electron that might trap itself beside it wasn't sought. Only the nearest neighbours are listed, so longer bonds may be left out.", "The remaining notes are on the crystal's structure and ground state.", "The gap in r²SCAN+rVV10 is typically 20 to 30% too narrow, by our tests."], "caution": "Some of these results are doubtful; see the notes after them.", "structure": {"cell": {"a": 5.918, "c": 11.706}, "sites": [["Mg", "4d", 0, 0.5, 0.25], ["Cd", "2a", 0, 0, 0], ["Zn", "2b", 0, 0, 0.5], ["Se", "8i", 0.2359, 0.2359, 0.3755]], "relaxed_in": "r²SCAN+rVV10", "starting_structure": "a calculated one from the Alexandria database"}, "values": {"host_band_gap_eV": 2.71, "stable_charges": [0], "transition_levels": []}, "ground_state": {"method": "r²SCAN+rVV10", "program": "our DFT code", "energy_above_hull_meV_per_atom": 20, "magnetic_order": "none"}, "notes_on_the_results": {"notes": ["The defect is neutral at every Fermi level, with no level found in the gap. No positive state was found to be stable in the gap. No negative state was found to be stable in the gap.", "Counting from the valence-band top, the study from r²SCAN+rVV10's energies, in the same gap, has no level in the gap.", "At a charge of 0, it has 4 Se at 2.55 Å, where Zn had 4 Se at 2.45 Å.", "HSE06 often makes so wide a gap too narrow, by a few tenths of an eV or, in the widest, by over 2 eV, so levels may lie further from one edge or both than is given, and one just inside the true gap may be missed."]}, "run_times": {"this_property": ["Our DFT code, r²SCAN single point, 2 runs (8 atoms): 6 s (75 k-points) and 11 s (200 k-points) on 4 vCPUs.", "Our DFT code, r²SCAN single point with band energies, 3 runs (8 atoms): from 5 s (75 k-points, bands at 3 k-points) to 17 s (75 k-points, bands at 49 k-points) on 4 vCPUs, summing to 30 s.", "Our DFT code, HSE06 single point (8 atoms, 75 k-points): 55 s on 16 vCPUs (AMD EPYC).", "Our DFT code, r²SCAN DFPT Γ-point phonons, permittivity and Born charges with their ground state (8 atoms, 75 k-points, further k-points of its own for the field's response): 23 s on 16 vCPUs (AMD EPYC).", "pydefect, finite-size charge corrections, 15 runs: 2 to 4 s each on 4 vCPUs (AMD EPYC), summing to 46 s.", "Its runs, timed or not, include those on the perfect crystal, and the semilocal search for the defect's structures."]}}